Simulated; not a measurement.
{"series": "Core levels after a step on α-cristobalite SiO₂(101) with 4.9 single silanols per nm²: NiL₂ binds at O–H and loses L as HL", "what_changes": "the ligand L", "about": "These values are gathered from the members' own records, and the series may have further members that aren't given here. A pair of members is compared in the methods that have both. The methods disagree on it if two put it in opposite orders, each by more than any stated margin, and it's otherwise too close to tell if one is within that margin. Signs are counted likewise. A percentage is null where the mean size is within the margin. Agreement between methods doesn't show that they're right.", "quantities": [{"quantity": "C 1s binding energy from the clean face's vacuum level, in eV", "methods_and_checks": ["Plane-wave PAW DFT in VASP 6.6.1, as the difference of total energies with and without a core hole, corrected on a surface for the hole's periodic images. Each functional takes the same structure, which r²SCAN+rVV10 in our DFT code relaxed, mostly from a learned potential's proposal. Each element's binding energies are tied to one measured line, so the functionals' agreement on their size shows little, and it's their changes between members that test them. The runs have a frozen core, and on our test molecules r²SCAN's 2p shifts of Al, Si, P and S were on average 6 to 7% larger than all-electron PySCF's, by up to 0.6 eV, and some metals' were off by as large a share or more. A small shift whose initial- and final-state parts nearly cancel can be off by a larger one. A member with unlike atoms of an element gives the sort that its note names. Unless the quantity names an element, that atom can be of another element from one member to the next, as the one that binds comes first. Outside metals each face has its own zero, its vacuum level, so a change of binding energy between faces includes that of their potentials, and spectra wouldn't show it as it stands. Members can differ in their site and coverage, and their own records have the known errors."], "members": [{"member": "Cp", "note": "1s of C in C5H5Ni, bonded to H, 2 C and Ni; its sort is unchecked against measurements", "r²SCAN": 290.61, "HSE06": 290.63, "PBEsol": 290.74}, {"member": "acac", "note": "1s of C in C5H7NiO2, bonded to O and 2 C; its sort is unchecked against measurements", "r²SCAN": 292.69, "HSE06": 292.98, "PBEsol": 292.5}, {"member": "iPr-amd", "note": "1s of C in C8H17N2Ni, bonded to H, N and 2 C; the mean of 1 at 291.35 and 1 at 291.82 in r²SCAN; its sort is unchecked against measurements", "r²SCAN": 291.58, "HSE06": 291.64, "PBEsol": 291.64}], "agreement": {"margin": 0.1, "all methods": {"on_each_member's_sign": {"agree": 3, "disagree": 0}, "on_each_pair's_order": {"agree": 3, "disagree": 0}}, "HSE06 against r²SCAN": {"on_each_member's_sign": {"agree": 3, "disagree": 0}, "on_each_pair's_order": {"agree": 3, "disagree": 0}, "mean_difference": 0.123, "mean_absolute_difference_as_percent_of_the_mean_size": 0.0, "mean_absolute_difference_in_changes_between_members_as_percent_of_their_mean_size": 13.0}, "PBEsol against r²SCAN": {"on_each_member's_sign": {"agree": 3, "disagree": 0}, "on_each_pair's_order": {"agree": 3, "disagree": 0}, "mean_difference": 0.0, "mean_absolute_difference_as_percent_of_the_mean_size": 0.0, "mean_absolute_difference_in_changes_between_members_as_percent_of_their_mean_size": 15.4}}}, {"quantity": "shift from the substrate's own line, of a surface atom that the species has changed, in eV", "methods_and_checks": ["Plane-wave PAW DFT in VASP 6.6.1, as the difference of total energies with and without a core hole, corrected on a surface for the hole's periodic images. Each functional takes the same structure, which r²SCAN+rVV10 in our DFT code relaxed, mostly from a learned potential's proposal. Each element's binding energies are tied to one measured line, so the functionals' agreement on their size shows little, and it's their changes between members that test them. The runs have a frozen core, and on our test molecules r²SCAN's 2p shifts of Al, Si, P and S were on average 6 to 7% larger than all-electron PySCF's, by up to 0.6 eV, and some metals' were off by as large a share or more. A small shift whose initial- and final-state parts nearly cancel can be off by a larger one. A member with unlike atoms of an element gives the sort that its note names. Unless the quantity names an element, that atom can be of another element from one member to the next, as the one that binds comes first. Outside metals each face has its own zero, its vacuum level, so a change of binding energy between faces includes that of their potentials, and spectra wouldn't show it as it stands. Members can differ in their site and coverage, and their own records have the known errors."], "members": [{"member": "Cp", "note": "1s of surface O bonded to Si, and to Ni of the species; its sort is unchecked against measurements", "r²SCAN": -1.29, "HSE06": -1.25, "PBEsol": -1.19}, {"member": "acac", "note": "1s of surface O bonded to Si, and to Ni of the species; its sort is unchecked against measurements", "r²SCAN": -2.04, "HSE06": -2.0, "PBEsol": -2.01}, {"member": "iPr-amd", "note": "1s of surface O bonded to Si, and to Ni of the species; its sort is unchecked against measurements", "r²SCAN": -1.75, "HSE06": -1.72, "PBEsol": -1.7}], "agreement": {"margin": 0.1, "all methods": {"on_each_member's_sign": {"agree": 3, "disagree": 0}, "on_each_pair's_order": {"agree": 3, "disagree": 0}}, "HSE06 against r²SCAN": {"on_each_member's_sign": {"agree": 3, "disagree": 0}, "on_each_pair's_order": {"agree": 3, "disagree": 0}, "mean_difference": 0.0367, "mean_absolute_difference_as_percent_of_the_mean_size": 2.2, "mean_absolute_difference_in_changes_between_members_as_percent_of_their_mean_size": 1.3}, "PBEsol against r²SCAN": {"on_each_member's_sign": {"agree": 3, "disagree": 0}, "on_each_pair's_order": {"agree": 3, "disagree": 0}, "mean_difference": 0.06, "mean_absolute_difference_as_percent_of_the_mean_size": 3.5, "mean_absolute_difference_in_changes_between_members_as_percent_of_their_mean_size": 9.3}}}]}